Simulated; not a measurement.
{"formula": "Zn2Sn2As3P", "space_group": "C2", "property": "Seebeck coefficient against doping and temperature", "of": {"carriers": "holes"}, "method": {"name": "Boltzmann equation at a constant relaxation time, on r²SCAN's bands with spin–orbit coupling and without rVV10", "program": "The DFT code and BoltzTraP2 26.3.1", "known_error": "In our tests on 18 doped crystals with gaps under 1 eV in r²SCAN, it missed 76 measured coefficients by 24 μV/K in the median, and nine in ten by under 100."}, "notes": ["BoltzTraP2 interpolated the bands from 438 k-points that symmetry leaves distinct, and misses further points near the edges by about 1 meV.", "The undoped values hang on the gap, and the coefficient above all on the assumption that electrons and holes have the same relaxation time. At 300 and 600 K they hold only for a perfect crystal, since a real one's defects can outnumber so few carriers. At 300 K the coefficient can be tens of μV/K off, since the sums count no state over 18 kT from the Fermi level.", "Each mass is that of one parabolic band with as many holes and the same conductivity or Seebeck coefficient. Those are of the holes alone, and count the undoped crystal's own among them.", "The values without an axis are for grains of all orientations side by side. In so low a symmetry the axes are the conductivity's principal ones, which are found anew at each doping and temperature.", "While one sign of carrier conducts, the coefficient depends on how the relaxation time changes with energy, and not on its length. The second set of values has scattering in proportion to the density of states, which in doped crystals missed measurements by more, nearly always falling short, and sometimes had the wrong sign.", "Doping only moves the Fermi level in the static crystal's bands, which is crude at 10²¹ per cm³. Phonon drag and polarons are left out, and whether the crystal can be so doped or so heated isn't calculated."], "caution": "Some of these results are doubtful; see the notes after them.", "structure": {"cell": {"a": 12.968, "b": 5.792, "c": 5.775, "beta": 116.44}, "sites": [["Zn", "4c", 0.1206, 0, 0.8604], ["Sn", "4c", 0.1244, 0.4877, 0.3776], ["As", "2a", 0, 0.7662, 0], ["As", "4c", 0.2499, 0.7416, 0.7769], ["P", "2b", 0, 0.2252, 0.5]], "relaxed_in": "r²SCAN+rVV10", "starting_structure": "a calculated one from the Open Quantum Materials Database"}, "values": {"net_doping_per_cm3": [1e+18, 1e+19, 1e+20, 1e+21], "seebeck_coefficient_microvolt_per_K": {"300 K": [420, 240, 105, 40], "600 K": [545, 361, 190, 76], "900 K": [148, 425, 251, 107]}, "seebeck_coefficient_with_scattering_by_density_of_states_microvolt_per_K": {"300 K": [307, 141, 50, 22], "600 K": [166, 251, 106, 40], "900 K": [-332, 39, 154, 58]}, "seebeck_coefficient_by_axis_microvolt_per_K": {"best conducting": {"300 K": [402, 224, 100, 38], "600 K": [533, 348, 180, 72], "900 K": [179, 414, 240, 102]}, "second": {"300 K": [429, 246, 106, 41], "600 K": [548, 364, 190, 77], "900 K": [143, 426, 252, 107]}, "third": {"300 K": [454, 265, 114, 42], "600 K": [564, 381, 204, 80], "900 K": [110, 440, 265, 112]}}, "conductivity_over_relaxation_time_1e18_per_ohm_m_s": {"300 K": [0.073, 0.7, 6.3, 56], "600 K": [0.065, 0.64, 6.1, 56], "900 K": [0.13, 0.61, 5.9, 55]}, "conductivity_over_relaxation_time_by_axis_1e18_per_ohm_m_s": {"best conducting": {"300 K": [0.11, 0.99, 8.0, 62], "600 K": [0.084, 0.82, 7.5, 62], "900 K": [0.14, 0.74, 7.0, 61]}, "second": {"300 K": [0.069, 0.68, 6.3, 57], "600 K": [0.064, 0.63, 6.1, 57], "900 K": [0.13, 0.61, 6.0, 56]}, "third": {"300 K": [0.041, 0.42, 4.5, 50], "600 K": [0.045, 0.45, 4.6, 49], "900 K": [0.1, 0.47, 4.7, 49]}}, "undoped_seebeck_coefficient_microvolt_per_K": {"300 K": -666, "600 K": -321, "900 K": -211}, "undoped_seebeck_coefficient_with_scattering_by_density_of_states_microvolt_per_K": {"300 K": -872, "600 K": -422, "900 K": -273}, "undoped_seebeck_coefficient_by_axis_microvolt_per_K": {"best conducting": {"300 K": -574, "600 K": -290, "900 K": -190}, "second": {"300 K": -685, "600 K": -326, "900 K": -214}, "third": {"300 K": -761, "600 K": -355, "900 K": -232}}, "undoped_conductivity_over_relaxation_time_1e18_per_ohm_m_s": {"300 K": 3.3e-05, "600 K": 0.016, "900 K": 0.16}, "undoped_conductivity_over_relaxation_time_by_axis_1e18_per_ohm_m_s": {"best conducting": {"300 K": 3.7e-05, "600 K": 0.018, "900 K": 0.18}, "second": {"300 K": 3.3e-05, "600 K": 0.017, "900 K": 0.17}, "third": {"300 K": 2.8e-05, "600 K": 0.014, "900 K": 0.15}}, "undoped_carriers_of_each_sign_per_cm3": {"300 K": 55000000000000.0, "600 K": 3.4e+16, "900 K": 4.4e+17}, "fermi_level_below_the_valence_band_top_eV": {"300 K": [-0.05, 0.02, 0.12, 0.37], "600 K": [-0.18, -0.06, 0.09, 0.36], "900 K": [-0.32, -0.16, 0.04, 0.35]}, "conductivity_mass_in_electron_masses": {"300 K": [0.39, 0.4, 0.45, 0.5], "600 K": [0.44, 0.44, 0.46, 0.5], "900 K": [0.47, 0.47, 0.48, 0.51]}, "seebeck_mass_in_electron_masses": {"300 K": [0.57, 0.62, 0.83, 1.3], "600 K": [0.81, 0.83, 0.94, 1.3], "900 K": [0.98, 0.99, 1.1, 1.3]}, "highest_power_factor_over_relaxation_time_1e10_W_per_m_K2_s": {"300 K": 9.3, "600 K": 33, "900 K": 63}, "doping_at_that_power_factor_per_cm3": {"300 K": 8e+20, "600 K": 8e+20, "900 K": 9e+20}, "seebeck_coefficient_at_that_power_factor_microvolt_per_K": {"300 K": 46, "600 K": 84, "900 K": 111}, "with_a_coefficient_of_at_least_100_microvolt_per_K": {"highest_power_factor_over_relaxation_time_1e10_W_per_m_K2_s": {"300 K": 7.1, "600 K": 32}, "doping_at_that_power_factor_per_cm3": {"300 K": 1e+20, "600 K": 5e+20}, "seebeck_coefficient_at_that_power_factor_microvolt_per_K": {"300 K": 101, "600 K": 102}}, "gap_of_these_bands_eV": 0.53}, "ground_state": {"method": "r²SCAN+rVV10", "program": "dft", "energy_above_hull_meV_per_atom": 2, "magnetic_order": "none"}, "notes_on_the_results": {"notes": ["The undoped crystal's own electrons and holes change the coefficient by 10 μV/K or more up to 10¹⁸ per cm³ at 600 K and up to 10¹⁹ at 900 K, and the second set's often at heavier doping and lower temperature too. Those values hang on the gap, and on giving electrons and holes the same relaxation time. r²SCAN usually makes a gap too narrow. HSE06 gives these bands a gap of 0.95 eV.", "The bands have a gap of 0.53 eV, against a gap of 0.60 eV without spin–orbit coupling.", "Within 0.3 eV of their top, the valence bands have maxima at Γ (one valley), at Γ (one valley, 0.04 eV lower) and at Γ (one valley, 0.28 eV lower).", "The highest power factor is sought among the dopings of 10¹⁷ to 10²¹ per cm³ that give the coefficient the carriers' own sign, and leave the Fermi level within 0.5 eV of the gap. At 300 and 600 K its coefficient is under 100 μV/K in size, so the carriers' own conduction of heat would leave a poor thermoelectric.", "The remaining notes are on the crystal's structure and ground state.", "At its size, the gap in r²SCAN+rVV10 is typically 20 to 40% too narrow, by our tests, and can be under half the real one."]}, "run_times": {"this_property": ["r²SCAN single point, 2 runs (8 atoms): 11 s (48 k-points) and 22 s (200 k-points) on 4 vCPUs (AMD EPYC).", "r²SCAN single point with band energies (8 atoms, 135 k-points, bands at 172 k-points): 15 s on 16 vCPUs (AMD EPYC).", "r²SCAN single point with band energies (8 atoms, 135 k-points, bands at 5 k-points): 19 s on 4 vCPUs (AMD EPYC).", "r²SCAN+SOC single point with band energies, 4 runs (8 atoms, 96 k-points): from 24 s (bands at 40 k-points) to 71 s (bands at 191 k-points) on 16 vCPUs (AMD EPYC), summing to 3.2 min.", "BoltzTraP2, band interpolation and Boltzmann transport (8 atoms, 14 bands, 438 irreducible k-points): 28 s on 4 vCPUs (Intel Xeon).", "BoltzTraP2, band interpolation and search for valleys (8 atoms, 14 bands, 438 irreducible k-points): 22 s on 4 vCPUs (Intel Xeon).", "Together these used 62 vCPU-minutes."]}}